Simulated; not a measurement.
{"formula": "Ti2WSn", "space_group": "P4/mmm", "property": "relaxed structure and formation energy", "method": {"name": "r²SCAN", "program": "our DFT code", "known_error": "On alloys and other crystals with few anions or none in our tests, it missed measured formation enthalpies by 0.05 eV per atom and volumes by 1.5% on average. Its competing phases and elements may have used any of our builds. Put on one zero, their energies agreed within 0.13 meV per atom in nine of ten, but about one magnetic run in fifty ended in another state."}, "notes": ["A learned potential took the relaxation's first steps, and DFT finished it. No distortion of lower symmetry was looked for, except any that an order of spins or orbitals brings, so the crystal may be unstable against one.", "The values with spin–orbit coupling rest on a further run, with no atom moved. All the others leave it out. In our tests on six compounds, our DFT code and VASP differed by 0.01 eV per atom on average in the coupling's effect on the formation energy.", "The hull is built from a list of measured and predicted phases of these elements, in the same method. Most of those were relaxed by a learned potential and then loosely by DFT, which in a few left the potential's cell as it was.", "In our tests the cohesive energies of 22 transition metals missed by 0.4 eV per atom on average, and a compound carries its elements' errors in proportion.", "The states at the Fermi level are averaged over about 0.1 eV.", "The formation energy is relative to ω-Ti (lower in r²SCAN than its usual form), bcc W and grey Sn.", "Our list of phases has no other structure of this formula, so none was compared.", "r²SCAN puts grey tin, the reference for Sn, about 0.1 eV per atom too far below white tin, the metal (against the real difference in Mehl et al., arXiv:2010.07168). So a metal's formation energy can be about 0.1 eV too high for each Sn atom, as our fit to measured intermetallics also finds, with a wide scatter. That changes its energy above the hull only where elemental Sn is a competing phase."], "structure": {"cell": {"a": 3.356, "c": 6.117}, "sites": [["Ti", "2g", 0, 0, 0.2295], ["W", "1c", 0.5, 0.5, 0], ["Sn", "1d", 0.5, 0.5, 0.5]], "relaxed_in": "r²SCAN", "before_relaxation": {"source": "a calculated one from the Alexandria database", "space_group": "P4/mmm", "cell": {"a": 3.365, "c": 6.147}, "sites": [["Ti", "2g", 0, 0, 0.2293], ["W", "1c", 0.5, 0.5, 0], ["Sn", "1d", 0.5, 0.5, 0.5]]}}, "values": {"formation_energy_eV_per_atom": -0.25, "energy_above_hull_meV_per_atom": 43, "cohesive_energy_eV_per_atom": 5.4, "band_gap_eV": 0.0, "states_at_fermi_level_per_eV_per_atom": 0.59, "unenhanced_sommerfeld_coefficient_mJ_per_K2_per_mol_of_atoms": 1.4, "density_g_per_cm3": 9.6, "volume_Å3_per_atom": 17.23, "magnetic_order": "none", "formation_energy_with_spin_orbit_eV_per_atom": -0.239, "band_gap_with_spin_orbit_eV": 0.0, "states_at_fermi_level_with_spin_orbit_per_eV_per_atom": 0.59, "dimensions_of_bonding": 3, "is_polar": false, "nearest_neighbours_Å": {"Ti–W": 2.76, "Ti–Sn": 2.89}, "neighbours": {"Ti": "4 W at 2.76 Å, 6 Ti (1 at 2.81, 1 at 3.31 and 4 at 3.36 Å) and 4 Sn at 2.89 Å", "W": "8 Ti at 2.76 Å, 2 Sn at 3.06 Å and 4 W at 3.36 Å", "Sn": "8 Ti at 2.89 Å, 2 W at 3.06 Å and 4 Sn at 3.36 Å"}, "lowest_mixture_of_other_formulas": [{"formula": "Ti2Sn", "space_group": "P6_3/mmc", "share_of_atoms": 0.429, "formation_energy_eV_per_atom": -0.382, "structure_is_from": "the Materials Project"}, {"formula": "Ti5Sn3", "space_group": "P6_3/mcm", "share_of_atoms": 0.286, "formation_energy_eV_per_atom": -0.388, "structure_is_from": "the Materials Project"}, {"formula": "TiW7", "space_group": "P4/mmm", "share_of_atoms": 0.286, "formation_energy_eV_per_atom": -0.065, "structure_is_from": "OQMD"}], "energy_above_that_mixture_meV_per_atom": 43}, "notes_on_the_results": {"notes": ["No lower state came from starting with parallel or opposed spins."]}, "run_times": {"relaxation_and_ground_state": ["The learned potential PET-MAD, first guess at the structure, which DFT may not use (4 atoms): 9 s on 4 vCPUs (Intel Xeon).", "Our DFT code, r²SCAN single point, 11 runs: from 5 s (4 atoms, 486 k-points, light settings) to 16 s (8 atoms, 256 k-points, spin-polarised, light settings) on 4 vCPUs (AMD EPYC), summing to 1.9 min.", "Our DFT code, r²SCAN relaxation (4 atoms, 512 k-points, 4 steps): 9 s on 4 vCPUs (AMD EPYC).", "Our DFT code, r²SCAN relaxation (4 atoms, 3,072 k-points, 5 steps): 10 s on 16 vCPUs (AMD EPYC).", "Our DFT code, r²SCAN single point with band energies (4 atoms, 648 k-points, bands at 288 k-points): 11 s on 4 vCPUs (AMD EPYC).", "Our DFT code, r²SCAN single point with density of states (4 atoms, 2,000 k-points): 18 s on 4 vCPUs (AMD EPYC).", "Our DFT code, r²SCAN+SOC single point with density of states (4 atoms, 2,000 k-points): 17 s on 16 vCPUs (AMD EPYC).", "Together these used 18 vCPU-minutes."]}}